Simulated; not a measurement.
{"formula": "Cd2MnI6", "space_group": "P-31m", "property": "magnetic ordering temperature, exchange couplings and magnons", "method": {"name": "r²SCAN+U+rVV10 (U = 1.7 eV on Mn) fit to collinear orders' energies, with a classical Monte Carlo", "program": "The DFT code and UppASD 6.0.2", "known_error": "On oxides and fluorides with a U it was mostly too low, and came within a quarter of the measured ordering temperature for 7 of 9 in our first test but only 1 of 11 in a second, where it gave 0.1 to 2 times the measured one, and it was far too high for a ferromagnetic iodide."}, "notes": ["These values belong to the calculated collinear order, which may well not be the real one, and another order would have others.", "The couplings are from the energies of collinear orders, with the relaxed crystal held. 10 runs were made, in cells of up to 36 atoms. The k-meshes have 9 to 32 points.", "The Curie–Weiss temperature is much rougher than an ordering temperature, and can have the wrong sign where couplings compete.", "With the same couplings, quantum spins S would have mean-field and Curie–Weiss temperatures (S + 1)/S times as large as these classical ones.", "With a U the couplings and magnons may still be too strong. Classical spins order too low, which can hide that in the temperature.", "The values leave out spin–orbit coupling.", "The remaining notes are on the crystal's structure and ground state.", "In our tests on five chlorides and bromides, the gap in r²SCAN with a U was up to 1.5 eV too narrow.", "With spin–orbit coupling a gap in r²SCAN+U+rVV10 is usually too narrow, so it needn't be nearer the real one than the gap without.", "r²SCAN+U+rVV10 can choose the wrong magnetic order, or give one to a crystal that really has none."], "caution": "Some of these results are doubtful; see the notes after them.", "values": {"neel_temperature_K": null}, "structure": {"cell": {"a": 7.299, "c": 6.882}, "sites": [["Cd", "2c", "1/3", "2/3", 0], ["Mn", "1a", 0, 0, 0], ["I", "6k", 0.3264, 0, 0.2473]], "relaxed_in": "r²SCAN+U+rVV10 (U = 1.7 eV on Mn)", "starting_structure": "a calculated one, made by putting other elements into a structure from the Materials Project or the Crystallography Open Database and relaxing it with the learned potential PET-OMat"}, "ground_state": {"method": "r²SCAN+U+rVV10", "program": "dft", "energy_above_hull_meV_per_atom": 2, "magnetic_order": "antiferromagnetic"}, "notes_on_the_results": {"notes": ["The fit is too poor for any of the figures below to be given as a value. Such a misfit comes from couplings of more than two spins, from orbitals that are filled differently in different orders, or from longer couplings than could be fitted.", "They are fitted to E = −Σ J e·e over pairs of unit vectors, so a positive J favours parallel spins. There are 2 couplings, out to 7.3 Å, which take in those of longer bonds. The fit misses the energies by 0.16 meV per spin, where those energies span 0.97 meV per spin. The spins are Mn 5.0 μB, by the orders' net moments.", "The chief couplings in meV, each with the first atom's number of such neighbours and how their spins lie: Mn–Mn −0.17 (2 at 6.88 Å, parallel), −0.15 (6 at 7.30 Å, 67% opposed).", "All of one atom's couplings add up to: Mn −0.04 meV. In such a sum each counts as positive where it favours this order. In the model, parallel spins lie 0.59 meV per spin above this order, with the structure held.", "Cooled in UppASD, the model ends in a spiral or canted state, 0.41 meV per spin below this order. In that state the Mn–Mn pairs at 6.88 Å that are parallel in this order have a mean cosine of −1.00, and the Mn–Mn pairs at 7.30 Å that are parallel in this order have a mean cosine of −0.50.", "In a classical Monte Carlo (UppASD) the cooled state orders at 1.7 K, against 3.0 K in mean field. That state isn't the collinear order that was calculated. The Curie–Weiss temperature is −4.7 K for these classical spins.", "The remaining notes are on the crystal's structure and ground state.", "The ground state's band edges weren't searched for again with spin–orbit coupling, so its gap with that may be too wide."]}, "run_times": {"this_property": ["r²SCAN+U+rVV10 single point, 10 runs (spin-polarised): from 12 s (18 atoms, 18 k-points) to 39 s (36 atoms, 12 k-points) on 16 vCPUs (Intel Xeon), summing to 3.6 min.", "UppASD, classical Heisenberg Monte Carlo temperature scan with the model's ground state (2 spins and 8 couplings per cell, supercells of some thousands of spins): 21 s on 16 vCPUs (Intel Xeon).", "Together these used 63 vCPU-minutes."]}}